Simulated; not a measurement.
{"formula": "YFe2Al9", "space_group": "I4_1/amd", "property": "relaxed structure and formation energy", "method": {"name": "r²SCAN", "program": "dft", "known_error": "On magnetic metals in our tests, it missed measured formation enthalpies by 0.08 eV per atom and volumes by 2% on average. Its competing phases and elements may have used any of our builds. Put on one zero, their energies agreed within 0.13 meV per atom in nine of ten, but about one magnetic run in fifty ended in another state."}, "notes": ["A learned potential took the relaxation's first steps, and DFT finished it. No distortion of lower symmetry was looked for, except any that an order of spins or orbitals brings, so the crystal may be unstable against one.", "The hull is built from a list of measured and predicted phases of these elements, in the same method. Most of those were relaxed by a learned potential and then loosely by DFT, which in a few left the potential's cell as it was.", "In our tests the cohesive energies of 22 transition metals missed by 0.4 eV per atom on average, and a compound carries its elements' errors in proportion.", "The states at the Fermi level are averaged over about 0.1 eV.", "A label such as Al1 counts that element's sites, in the structure's order.", "The formation energy is relative to hcp Y (ferromagnetic in r²SCAN, unlike the real metal; the moments lower that metal by about 40 meV per Y atom), ferromagnetic bcc Fe and fcc Al.", "Our list of phases has no other structure of this formula, so none was compared.", "r²SCAN puts the magnetic metals Cr, Fe and Co too low in energy beside many of their compounds, so one that has been made can seem unstable, most of all where that element is among its competing phases. In our tests, the formation energies of CoSb, Co₂P, Zr₂Co, HfCo₂, FeGe, FeSi and Cr₃Si lay about 0.1 to 0.2 eV per atom above measured ones, but those of Pt's alloys with Cr or Fe (CrPt₃, FePt, FePt₃ and Fe₃Pt) lay about as far below.", "r²SCAN can give a metal moments that are too large, or that the real one lacks, and can choose the wrong order."], "caution": "Some of these results are doubtful; see the notes after them.", "structure": {"origin_choice": 2, "cell": {"a": 10.562, "c": 6.736}, "sites": [["Y", "4a", 0, 0.75, 0.125], ["Fe", "8d", 0, 0, 0.5], ["Al", "4b", 0, 0.25, 0.375], ["Al", "32i", 0.1228, 0.0519, 0.1919]], "relaxed_in": "r²SCAN", "before_relaxation": {"source": "a calculated one from the Alexandria database", "space_group": "I4_1/amd", "origin_choice": 2, "cell": {"a": 10.605, "c": 6.738}, "sites": [["Y", "4a", 0, 0.75, 0.125], ["Fe", "8d", 0, 0, 0.5], ["Al", "4b", 0, 0.25, 0.375], ["Al", "32i", 0.1225, 0.0523, 0.1913]]}}, "values": {"formation_energy_eV_per_atom": -0.253, "energy_above_hull_meV_per_atom": 67, "cohesive_energy_eV_per_atom": 4.07, "band_gap_eV": 0.0, "states_at_fermi_level_per_eV_per_atom": 0.44, "unenhanced_sommerfeld_coefficient_mJ_per_K2_per_mol_of_atoms": 1.03, "density_g_per_cm3": 3.92, "volume_Å3_per_atom": 15.66, "magnetic_order": "antiferromagnetic", "kind_of_order_is_decided_in_this_method": true, "net_moment_μB_per_formula_unit": 0.0, "dimensions_of_bonding": 3, "is_polar": false, "nearest_neighbours_Å": {"Fe–Al": 2.51, "Al–Al": 2.59, "Y–Al": 3.26}, "neighbours": {"Y": "18 Al (8 at 3.26, 2 at 3.37 and 8 at 3.47 Å) and 4 Fe at 3.65 Å", "Fe": "10 Al (4 at 2.51, 4 at 2.52 and 2 at 2.77 Å) and 2 Y at 3.65 Å", "Al1": "8 Al at 2.75 Å, 4 Fe at 2.77 Å and 2 Y at 3.37 Å", "Al2": "2 Fe at 2.51 and 2.52 Å, 8 Al at 2.59 to 2.82 Å and 2 Y at 3.26 and 3.47 Å"}, "lowest_mixture_of_other_formulas": [{"formula": "YFe2Al10", "space_group": "Cmcm", "share_of_atoms": 0.722, "formation_energy_eV_per_atom": -0.303, "structure_is_from": "the Materials Project"}, {"formula": "YFe3Al9", "space_group": "C2/m", "share_of_atoms": 0.241, "formation_energy_eV_per_atom": -0.344, "structure_is_from": "the Materials Project"}, {"formula": "YAl3", "space_group": "P6_3/mmc", "share_of_atoms": 0.037, "formation_energy_eV_per_atom": -0.468, "structure_is_from": "the Materials Project"}], "energy_above_that_mixture_meV_per_atom": 67}, "notes_on_the_results": {"notes": ["In its magnetic order, a distortion shifts atoms by up to 0.02 Å, which is averaged out in the structure that is given."]}, "run_times": {"relaxation_and_ground_state": ["The learned potential PET-OMat, first guess at the structure, which DFT may not use (24 atoms): 6 s on 4 vCPUs (AMD EPYC).", "r²SCAN single point, 2 runs (24 atoms): 11 s (96 k-points, light settings) and 23 s (32 k-points, spin-polarised) on 4 vCPUs (AMD EPYC).", "r²SCAN single point, 21 runs (spin-polarised): from 10 s (24 atoms, 96 k-points, light settings) to 1.9 min (48 atoms, 128 k-points) on 16 vCPUs (AMD EPYC), summing to 12 min.", "r²SCAN relaxation, 4 runs (spin-polarised): from 24 s (24 atoms, 108 k-points, 4 steps) to 96 s (48 atoms, 63 k-points, 5 steps) on 16 vCPUs, summing to 2.9 min.", "r²SCAN single point with band energies (48 atoms, 128 k-points, bands at 107 k-points, spin-polarised): 3.5 min on 16 vCPUs (AMD EPYC).", "Together these used 4.9 vCPU-hours."]}}